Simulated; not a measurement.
{"formula": "C34H24N6O10Zn2", "space_group": "P-1", "property": "refractive index and optical absorption", "method": {"name": "r²SCAN+rVV10 by independent particles, moved to HSE06's gap, without excitons, local fields, phonons or spin–orbit coupling", "program": "dft", "known_error": "In our tests on 54 crystals with direct gaps over 1.2 eV, it missed the refractive index measured below the gap by 3% on average, while Abbe numbers were about a quarter too high, and absorption near the edge was often only half the measured."}, "notes": ["Local fields would lower the index and the absorption most for light polarised perpendicular to its chains.", "The onsets share the error of HSE06's gap. In our tests on 150 semiconductors to which it gave 1 to 4 eV, HSE06 missed the measured gap by 0.3 eV on average, and was up to about 1 eV too narrow in ionic ones.", "Coordinates of k are in the reciprocal axes of the conventional cell.", "The remaining notes are on the crystal's structure and ground state.", "The gap in r²SCAN+rVV10 is typically 20 to 30% too narrow, by our tests."], "structure": {"cell": {"a": 7.908, "b": 9.066, "c": 11.664, "alpha": 66.4, "beta": 84.01, "gamma": 77.38}, "sites": [["N", "2i", 0.246, 0.4636, 0.0128], ["N", "2i", 0.2411, 0.715, 0.3054], ["N", "2i", 0.2611, 0.2806, 0.6799], ["H", "2i", 0.0336, 0.8025, 0.5349], ["H", "2i", 0.0667, 0.1511, 0.0266], ["H", "2i", 0.1031, 0.7383, 0.4265], ["H", "2i", 0.0728, 0.3437, 0.3038], ["H", "2i", 0.1515, 0.5027, 0.3496], ["H", "2i", 0.1739, 0.1521, 0.8558], ["H", "2i", 0.3353, 0.6007, 0.7983], ["H", "2i", 0.345, 0.4247, 0.5061], ["H", "2i", 0.3347, 0.93, 0.2452], ["H", "2i", 0.3338, 0.7244, 0.971], ["H", "2i", 0.3948, 0.6396, 0.5755], ["H", "2i", 0.3927, 0.9472, 0.0264], ["Zn", "2i", 0.2191, 0.1112, 0.6156], ["C", "2i", 0.0447, 0.8863, 0.7383], ["C", "2i", 0.0621, 0.2324, 0.1753], ["C", "2i", 0.1086, 0.2361, 0.056], ["C", "2i", 0.1098, 0.3449, 0.2119], ["C", "2i", 0.2017, 0.3543, 0.9771], ["C", "2i", 0.2005, 0.4607, 0.1269], ["C", "2i", 0.2077, 0.5973, 0.275], ["C", "2i", 0.2241, 0.2617, 0.799], ["C", "2i", 0.2482, 0.374, 0.8465], ["C", "2i", 0.2413, 0.5925, 0.1564], ["C", "2i", 0.3142, 0.5111, 0.7646], ["C", "2i", 0.3208, 0.4139, 0.6019], ["C", "2i", 0.3086, 0.8364, 0.2174], ["C", "2i", 0.309, 0.7218, 0.0648], ["C", "2i", 0.3487, 0.5318, 0.6412], ["C", "2i", 0.3423, 0.8447, 0.096], ["C", "2i", 0.4718, 0.0731, 0.4371], ["O", "2i", -0.0025, 0.2512, 0.5165], ["O", "2i", 0.0849, 0.8885, 0.6305], ["O", "2i", 0.0921, 0.9822, 0.7777], ["O", "2i", 0.3441, 0.1805, 0.4429], ["O", "2i", 0.4426, 0.9273, 0.6593]], "relaxed_in": "r²SCAN+rVV10", "starting_structure": "a measured one from the Crystallography Open Database"}, "values": {"refractive_index_at_long_wavelengths": 1.82, "electronic_permittivity": 3.33, "refractive_index_at_589_nm": 1.89, "refractive_index_at_589_nm_by_polarisation": {"at 35° from a": 1.54, "at 47° from b": 1.98, "at 20° from c": 2.1}, "birefringence_at_long_wavelengths": 0.481, "birefringence_at_589_nm": 0.563, "abbe_number": 15, "onset_of_direct_absorption_at_1_per_μm_eV": 3.62, "onset_above_band_gap_eV": 0.11, "onset_of_direct_absorption_at_10_per_μm_eV": 3.86, "direct_absorption_at_589_nm_per_μm": 0, "efficiency_of_an_ideal_solar_cell_0.5_μm_thick_by_direct_absorption_percent": 0.6}, "ground_state": {"method": "r²SCAN+rVV10", "program": "dft", "energy_above_hull_meV_per_atom": 199, "magnetic_order": "none"}, "notes_on_the_results": {"notes": ["Every transition is moved up by 0.84 eV, which makes the least direct gap 3.62 eV, as in HSE06. The band gap in HSE06 is 3.51 eV, and without phonons nothing is absorbed between the two.", "The transition across r²SCAN+rVV10's least direct gap, at a point near k = (0.22, −0.12, 0.08), is weak: its Kane energy 2|p|²/m is 0.08 eV, as a mean over polarisations. The first transition at that point whose mean Kane energy is 1 eV or more lies 1.86 eV higher.", "Some polarisation reaches 1 per μm at 3.62 eV, and at 4.15 eV all of them do, a spread of 0.53 eV. The first polarisation lies at 12° from c and the last at 30° from a, 90° apart. In between, the strongest absorption falls back to 0.58 per μm, at 3.74 eV.", "Up to 11 eV, the mean ε₂, smoothed by 0.1 eV, has 6 peaks, of which the lowest in energy and the most prominent are 3.0 at 4.3 eV, 3.2 at 5.5 eV, 3.4 at 6.0 eV and 3.0 at 6.6 eV.", "The remaining notes are on the crystal's structure and ground state.", "Its volume ends 6% smaller than in the measured structure from which it began. The calculation leaves out thermal and zero-point expansion."]}, "run_times": {"this_property": ["HSE06 single point with band energies (76 atoms, 12 k-points, bands at 7 k-points): 53 s on 32 vCPUs (AMD EPYC).", "r²SCAN+rVV10 single point with independent-particle optics (76 atoms, 24 k-points, 12-point k-mesh for the optics, 319 bands, k·p interpolation between the k-points): 65 s on 16 vCPUs (AMD EPYC).", "r²SCAN+rVV10 single point with independent-particle optics (76 atoms, 24 k-points, 1 k-point for the optics, 106 empty bands): 52 s on 16 vCPUs (AMD EPYC).", "Together these used 59 vCPU-minutes."]}}